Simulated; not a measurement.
{"formula": "K2Cu2MgCl6", "space_group": "C2/m", "property": "spin–orbit splittings at the band edges", "method": {"name": "r²SCAN with spin–orbit coupling", "program": "dft", "known_error": "In our tests on 11 semiconductors with no atom heavier than tellurium, r²SCAN's split-off energies were typically 5% under the measured ones (in Carrier and Wei, arXiv:cond-mat/0403409), while its gaps are usually too narrow, and its spin splittings have had only one test against measurement (Sakano et al., arXiv:1205.3005)."}, "notes": ["The bands, and so the gap, were made self-consistent with spin–orbit coupling, with no atom moved.", "The crystal has an inversion, which with time reversal keeps every level twofold, so no band's spins are split.", "The remaining notes are on the crystal's structure and ground state.", "r²SCAN binds monovalent Cu in halides too weakly against divalent Cu and the metal, by 0.3 to 0.5 eV for each Cu atom in our tests against measurement. So it makes the real CuCl, CuBr and CuI unstable, and halides with less Cu too stable.", "r²SCAN+rVV10 puts Cu's and Ag's filled d levels too high, so such a compound's gap is typically 1 to 2 eV too narrow, and can close."], "structure": {"cell": {"a": 12.321, "b": 7.049, "c": 7.092, "beta": 121.5}, "sites": [["K", "4i", 0.2341, 0, 0.7044], ["Cu", "4i", 0.4428, 0, 0.2845], ["Mg", "2a", 0, 0, 0], ["Cl", "4i", 0.2343, 0, 0.1413], ["Cl", "8j", 0.0488, 0.2411, 0.2909]], "relaxed_in": "r²SCAN+rVV10", "starting_structure": "a calculated one from the Alexandria database"}, "values": {"r²SCAN_gap_without_the_coupling_eV": 2.42, "r²SCAN_gap_with_the_coupling_eV": 2.4, "valence_top_at": "Γ", "conduction_bottom_at": "Γ", "valence_spin_splitting_meV": 0, "valence_spin_splitting_coefficient_α_eV_Å": 0, "conduction_spin_splitting_meV": 0, "conduction_spin_splitting_coefficient_α_eV_Å": 0}, "ground_state": {"method": "r²SCAN+rVV10", "program": "dft", "energy_above_hull_meV_per_atom": 54, "magnetic_order": "none"}, "notes_on_the_results": {"notes": ["Without the coupling, neither edge is a threefold level that lies clear of the other bands, so no split-off energy is given."]}, "run_times": {"this_property": ["r²SCAN single point, 2 runs (11 atoms): 14 s (48 k-points) and 25 s (144 k-points) on 4 vCPUs (Intel Xeon).", "r²SCAN single point with band energies (11 atoms, 48 k-points, bands at 88 k-points): 10 s on 16 vCPUs (Intel Xeon).", "r²SCAN single point with band energies (11 atoms, 48 k-points, bands at 15 k-points): 12 s on 4 vCPUs (Intel Xeon).", "r²SCAN+SOC single point with band energies (11 atoms, 48 k-points, with a search for the band edges over many further k-points): 19 s on 16 vCPUs (Intel Xeon).", "Together these used 11 vCPU-minutes."]}}